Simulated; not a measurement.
{"formula": "ZnP2O6", "space_group": "C2/c", "property": "point defect", "of": {"defect": "interstitial O"}, "method": {"name": "DD-RSH-CAM supercell at one k-point, with the atoms held where r²SCAN left them after a search in PBEsol, and corrected for its size", "program": "VASP 6.6.1, with our DFT code for the band gap and the permittivities, and pydefect 0.10.1 for the correction"}, "notes": ["Charges from +2 to −2 were calculated, in a supercell of 72 atoms whose images lie 9.8 Å apart. There, at one mean-value k-point, away from Γ, VASP relaxed 18 defect structures with PBEsol, and then, with r²SCAN, the best at each charge that the defect held. A relaxation stops, often at its first step in the second functional, once it is predicted to gain under 4 meV more in the first or 8 meV in the second, and that gain is counted. One that runs out of steps may have up to 50 meV left. The size correction (after Kumagai and Oba) uses a static permittivity of 5.6 to 7.5 by axis.", "Each charge's spin was chosen at a k-point that splits degenerate levels, and in PBEsol unless another came close there, so a higher one may be the true one. Only its likeliest places were calculated, so a lower one may have been missed. Only the nearest neighbours are listed, so longer bonds may be left out.", "The remaining notes are on the crystal's structure and ground state.", "The gap in r²SCAN is typically 20 to 30% too narrow, by our tests."], "caution": "Some of these results are doubtful; see the notes after them.", "structure": {"cell": {"a": 9.752, "b": 8.874, "c": 4.982, "beta": 108.44}, "sites": [["Zn", "4e", 0, 0.117, 0.25], ["P", "8f", 0.2132, 0.4101, 0.241], ["O", "8f", 0.125, 0.0734, 0.6578], ["O", "8f", 0.148, 0.494, 0.4584], ["O", "8f", 0.1495, 0.2571, 0.191]], "relaxed_in": "r²SCAN", "starting_structure": "a measured one from the Crystallography Open Database"}, "values": {"host_band_gap_eV": 9.77, "stable_charges": [2, 1, 0, -2], "transition_levels": [{"charges": "+2/+1", "above_valence_band_eV": 1.46, "below_conduction_band_eV": 8.31}, {"charges": "+1/0", "above_valence_band_eV": 3.94, "below_conduction_band_eV": 5.84}, {"charges": "0/-2", "above_valence_band_eV": 5.14, "below_conduction_band_eV": 4.63}]}, "ground_state": {"method": "r²SCAN", "program": "our DFT code", "energy_above_hull_meV_per_atom": 0, "magnetic_order": "none"}, "notes_on_the_results": {"notes": ["VASP then ran DD-RSH-CAM on five of the defect's structures and on the perfect cell, with the atoms held. Those are the states that were stable in r²SCAN or might become so, and the hybrid hasn't tested any other charge. The valence-band top is the perfect cell's highest level, moved by r²SCAN's step from its k-point to the true top, and the gap of 9.8 eV is DD-RSH-CAM's by our DFT code. DD-RSH-CAM's share of exact exchange falls from 100% at short range to 36% at long range, which is the inverse of the crystal's electronic permittivity, and is half way between at 0.3 Å.", "As the Fermi level rises through the gap, the defect's charge goes from +2 to +1, then 0, then −2. (+2/+1) lies 1.46 eV above the valence-band top and 8.31 eV below the conduction-band bottom. (+1/0) lies 3.94 eV above the valence-band top and 5.84 eV below the conduction-band bottom. (0/−2) lies 5.14 eV above the valence-band top and 4.63 eV below the conduction-band bottom. It takes more than one electron at once (negative U), and there the charge −1 lies 0.27 eV higher.", "Counting from the valence-band top, the study from r²SCAN's energies, in HSE06's gap of 7.1 eV, has (+2/+1) at 0.25 eV; (+1/0) at 1.94 eV; (0/−2) at 3.27 eV. That puts (+2/+1) 6.83 eV, (+1/0) 5.14 eV and (0/−2) 3.81 eV below HSE06's conduction-band bottom.", "At a charge of −2, it has 1 P at 1.49 Å and 1 Zn at 1.97 Å, and one O atom has moved 1.2 Å away from it. At a charge of 0, it has 1 O at 1.53 Å and 1 P at 1.77 Å, and one O atom has moved 0.7 Å away from it. At a charge of +1, with one unpaired electron and 81% of the atoms' spin on one O, it has 1 O at 1.36 Å. At a charge of +2, it has 2 O at 1.44 to 1.53 Å.", "At a charge of +2, DD-RSH-CAM leaves a force of 2.6 eV/Å, net of any in the perfect cell, on an atom, so that state might gain up to some tenths of an eV by relaxing.", "In the study in r²SCAN, the last hole at a charge of +2 is bound hardly more deeply, if at all, than one that traps itself in the perfect crystal, which gains 0.80 eV with its self-interaction avoided. So it may belong or pass to the host, and that charge may not be stable. In our tests on nine oxides of Zn, Cd or main-group metals, DD-RSH-CAM's gap was always wider than the measured one, by 0.7 eV on average. So this gap may be too wide, and levels may lie nearer one edge or both than is given."], "on_the_method": {"known_error": "This sort of defect wasn't checked systematically, but donors' levels deeper than 0.1 eV were 0.4 eV from measured ones on average, and anion vacancies' 0.2 eV."}}, "run_times": {"this_property": ["Our DFT code, r²SCAN DFPT permittivity and Born charges with their ground state (18 atoms, 48 k-points, further k-points of its own for the field's response): 13 s on 16 vCPUs (AMD EPYC).", "Our DFT code, RPA@r²SCAN dielectric matrix at one q-point with its ground state (18 atoms, 3 k-points, 853 empty bands, 150 eV screening cutoff): 13 s on 16 vCPUs (AMD EPYC).", "Our DFT code, DD-RSH-CAM single point (18 atoms, 30 k-points): 39 s on 16 vCPUs (AMD EPYC).", "Our DFT code, DD-RSH-CAM's screened stand-in single point with band energies (18 atoms, 30 k-points, bands at 3 k-points): 67 s on 16 vCPUs (AMD EPYC).", "Our DFT code, r²SCAN single point (18 atoms, 48 k-points): 9 s on 4 vCPUs (AMD EPYC).", "Our DFT code, HSE06 single point with band energies (18 atoms, 30 k-points, bands at 3 k-points): 57 s on 16 vCPUs (AMD EPYC).", "Our DFT code, r²SCAN single point with band energies (18 atoms, 90 k-points, bands at 4 k-points): 16 s on 4 vCPUs (AMD EPYC).", "Our DFT code, r²SCAN DFPT Γ-point phonons, permittivity and Born charges with their ground state (18 atoms, 48 k-points, further k-points of its own for the field's response): 29 s on 16 vCPUs (AMD EPYC).", "pydefect, finite-size charge corrections, 21 runs: 2 to 3 s each on 4 vCPUs (AMD EPYC), summing to 45 s.", "Its runs, timed or not, include those on the perfect crystal, and the semilocal search for the defect's structures."]}}